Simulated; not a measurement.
{"material": "amorphous B₂Sr₂O₅ on 4H-SiC", "family": "amorphous insulators on GaN and silicon carbide", "design": {"channel": "4H-SiC", "host": "Sr", "guest": "B", "share": 0.5, "nitrogen": 0}, "what": "one periodic stack of amorphous B₂Sr₂O₅ and 4H-SiC(0001), with two interfaces", "formula": "Sr24B24C120H24O72Si120", "method": "Quenched from the melt with the learned potential PET-MAD, and partly relaxed in r²SCAN with the channel's inner planes held. The barriers use this stack's line-up, HSE06 edges for the channel, and dielectric-dependent PBE0 edges for the vibrating glass. The channel is two mirrored halves, whose backs are capped with hydrogen and face each other across a gap.", "check_against_measurements": {"summary": "Barriers for holes were compared with 18 photoemission values from three groups, mostly of simple oxides on GaN. A change of insulator within one group's values was 0.63 eV off, against 1.03 eV for predicting no change, but among the metal oxides alone it was hardly better than predicting no change. Barriers for electrons failed the same check (1.6 eV off, no better than no change), and oxynitrides, the interface's own dipole and the other properties are unchecked.", "properties": {"barrier for holes": {"bar": "missed, with an error in a change of 0.63 eV, where 0.5 was allowed and predicting no change gives 1.03", "least_change_taken_as_resolved": "0.65 eV"}}, "failed": {"barrier for electrons": "an error in a change of 1.63 eV, against a bar of 0.50 and 1.60 for predicting no change"}}, "known_limit": "Against 12 measured cases on GaN and SiC, ten of this method's conduction edges were within about 0.8 eV, as often high as low. MgO's was about 3 eV too low, and that of an oxide of Al and Ti 1.5 eV too high. So a change in the barrier for electrons between insulators was no better than predicting none.", "caveats": ["By our own rule, a cell is partly crystallised if its cations' strongest Bragg peak is over half a perfect crystal's. Glassy ones have 0.15 to 0.4 of it, and some lie between.", "The hybrid's gaps of these glasses can miss those of real films by about 2 eV either way. Silica's is 9.9 eV against a measured 8.9 (Afanas'ev and Stesmans, 2000), and MgO's barriers on GaN are 2.3 eV for holes and 0.1 for electrons, against a measured 1.2 and 2.8 (Supardan and colleagues, 2019)."], "quench_ps": 13.8, "partly_crystallised": false, "strongest_bragg_peak_of_the_cations": 0.165, "barriers_ev": {"electrons": 0.457, "holes": 3.137}, "r2scan_gap_at_one_k_point_ev": 2.409, "largest_force_left_ev_angstrom": 0.119, "structure_from_learned_potential": {"lattice_angstrom": [[9.228, 5.328, 0.0], [-9.228, 5.328, 0.0], [0.0, 0.0, 49.082]], "sites_fractional": [["Si", 0.0046, 0.4992, 0.5575], ["Si", 0.1671, 0.8316, 0.561], ["Si", 0.9942, 0.9963, 0.5598], ["Si", 0.1675, 0.3347, 0.5591], ["Si", 0.33, 0.6621, 0.5573], ["Si", 0.3332, 0.1707, 0.5611], ["Si", 0.5072, 0.5016, 0.5583], ["Si", 0.6675, 0.8399, 0.5567], ["Si", 0.5001, 0.0058, 0.5604], ["Si", 0.6679, 0.3364, 0.557], ["Si", 0.8338, 0.6643, 0.5585], ["Si", 0.8316, 0.1626, 0.5575], ["C", 0.1672, 0.6673, 0.5451], ["C", 0.3319, 0.0019, 0.5473], ["C", 0.1645, 0.1663, 0.5471], ["C", 0.3371, 0.4986, 0.5457], ["C", 0.4966, 0.8342, 0.5463], ["C", 0.5002, 0.3336, 0.5453], ["C", 0.6694, 0.6709, 0.5458], ["C", 0.8333, 0.0007, 0.5441], ["C", 0.6673, 0.1685, 0.5458], ["C", 0.8372, 0.5007, 0.5452], ["C", 0.0004, 0.8315, 0.5468], ["C", 0.9996, 0.3305, 0.5456], ["Si", 0.1667, 0.6675, 0.507], ["Si", 0.3327, 0.0004, 0.5083], ["Si", 0.1663, 0.1665, 0.508], ["Si", 0.3342, 0.4993, 0.5071], ["Si", 0.4987, 0.8336, 0.5074], ["Si", 0.4991, 0.3327, 0.5071], ["Si", 0.6673, 0.6676, 0.5071], ["Si", 0.8338, 0.0003, 0.5065], ["Si", 0.6663, 0.1668, 0.5072], ["Si", 0.8345, 0.5004, 0.5069], ["Si", 0.0004, 0.833, 0.5079], ["Si", 0.9998, 0.3323, 0.507], ["C", 0.1667, 0.5, 0.4943], ["C", 0.3333, 0.8333, 0.4943], ["C", 0.1667, 1.0, 0.4943], ["C", 0.3333, 0.3333, 0.4943], ["C", 0.5, 0.6667, 0.4943], ["C", 0.5, 0.1667, 0.4943], ["C", 0.6667, 0.5, 0.4943], ["C", 0.8333, 0.8333, 0.4943], ["C", 0.6667, 1.0, 0.4943], ["C", 0.8333, 0.3333, 0.4943], ["C", 0.0, 0.6667, 0.4943], ["C", 0.0, 0.1667, 0.4943], ["Si", 0.1667, 0.5, 0.4557], ["Si", 0.3333, 0.8333, 0.4557], ["Si", 0.1667, 1.0, 0.4557], ["Si", 0.3333, 0.3333, 0.4557], ["Si", 0.5, 0.6667, 0.4557], ["Si", 0.5, 0.1667, 0.4557], ["Si", 0.6667, 0.5, 0.4557], ["Si", 0.8333, 0.8333, 0.4557], ["Si", 0.6667, 1.0, 0.4557], ["Si", 0.8333, 0.3333, 0.4557], ["Si", 0.0, 0.6667, 0.4557], ["Si", 0.0, 0.1667, 0.4557], ["C", 0.1667, 0.6667, 0.4429], ["C", 0.3333, 0.0, 0.4429], ["C", 0.1667, 0.1667, 0.4429], ["C", 0.3333, 0.5, 0.4429], ["C", 0.5, 0.8333, 0.4429], ["C", 0.5, 0.3333, 0.4429], ["C", 0.6667, 0.6667, 0.4429], ["C", 0.8333, 0.0, 0.4429], ["C", 0.6667, 0.1667, 0.4429], ["C", 0.8333, 0.5, 0.4429], ["C", 0.0, 0.8333, 0.4429], ["C", 0.0, 0.3333, 0.4429], ["Si", 0.1667, 0.6667, 0.4044], ["Si", 0.3333, 0.0, 0.4044], ["Si", 0.1667, 0.1667, 0.4044], ["Si", 0.3333, 0.5, 0.4044], ["Si", 0.5, 0.8333, 0.4044], ["Si", 0.5, 0.3333, 0.4044], ["Si", 0.6667, 0.6667, 0.4044], ["Si", 0.8333, 0.0, 0.4044], ["Si", 0.6667, 0.1667, 0.4044], ["Si", 0.8333, 0.5, 0.4044], ["Si", 0.0, 0.8333, 0.4044], ["Si", 0.0, 0.3333, 0.4044], ["C", 1.0, 0.5, 0.3917], ["C", 0.1667, 0.8333, 0.3917], ["C", 0.0, 0.0, 0.3917], ["C", 0.1667, 0.3333, 0.3917], ["C", 0.3333, 0.6667, 0.3917], ["C", 0.3333, 0.1667, 0.3917], ["C", 0.5, 0.5, 0.3917], ["C", 0.6667, 0.8333, 0.3917], ["C", 0.5, 1.0, 0.3917], ["C", 0.6667, 0.3333, 0.3917], ["C", 0.8333, 0.6667, 0.3917], ["C", 0.8333, 0.1667, 0.3917], ["Si", 1.0, 0.5, 0.3531], ["Si", 0.1667, 0.8333, 0.3531], ["Si", 0.0, 0.0, 0.3531], ["Si", 0.1667, 0.3333, 0.3531], ["Si", 0.3333, 0.6667, 0.3531], ["Si", 0.3333, 0.1667, 0.3531], ["Si", 0.5, 0.5, 0.3531], ["Si", 0.6667, 0.8333, 0.3531], ["Si", 0.5, 1.0, 0.3531], ["Si", 0.6667, 0.3333, 0.3531], ["Si", 0.8333, 0.6667, 0.3531], ["Si", 0.8333, 0.1667, 0.3531], ["C", 0.1667, 0.6667, 0.3403], ["C", 0.3333, 0.0, 0.3403], ["C", 0.1667, 0.1667, 0.3403], ["C", 0.3333, 0.5, 0.3403], ["C", 0.5, 0.8333, 0.3403], ["C", 0.5, 0.3333, 0.3403], ["C", 0.6667, 0.6667, 0.3403], ["C", 0.8333, 0.0, 0.3403], ["C", 0.6667, 0.1667, 0.3403], ["C", 0.8333, 0.5, 0.3403], ["C", 0.0, 0.8333, 0.3403], ["C", 0.0, 0.3333, 0.3403], ["H", 0.1667, 0.6667, 0.3185], ["H", 0.3333, 0.0, 0.3185], ["H", 0.1667, 0.1667, 0.3185], ["H", 0.3333, 0.5, 0.3185], ["H", 0.5, 0.8333, 0.3185], ["H", 0.5, 0.3333, 0.3185], ["H", 0.6667, 0.6667, 0.3185], ["H", 0.8333, 0.0, 0.3185], ["H", 0.6667, 0.1667, 0.3185], ["H", 0.8333, 0.5, 0.3185], ["H", 0.0, 0.8333, 0.3185], ["H", 0.0, 0.3333, 0.3185], ["Si", 0.0027, 0.5107, 0.9986], ["Si", 0.1679, 0.8341, 0.0015], ["Si", 0.998, 0.0034, 0.9993], ["Si", 0.1717, 0.3406, 0.9992], ["Si", 0.3354, 0.6646, 0.9999], ["Si", 0.3306, 0.1692, 0.9978], ["Si", 0.509, 0.5056, 0.0013], ["Si", 0.6728, 0.8441, 0.0007], ["Si", 0.5026, 0.0081, 0.9994], ["Si", 0.6642, 0.3288, 0.0002], ["Si", 0.8304, 0.6693, 0.0007], ["Si", 0.8336, 0.1647, 0.0001], ["C", 0.1702, 0.6679, 0.0131], ["C", 0.3336, 0.0035, 0.0122], ["C", 0.1664, 0.1712, 0.012], ["C", 0.3387, 0.5023, 0.0132], ["C", 0.4995, 0.8368, 0.0113], ["C", 0.5002, 0.3339, 0.0126], ["C", 0.6691, 0.6746, 0.0138], ["C", 0.8356, 0.004, 0.0145], ["C", 0.6691, 0.1677, 0.0136], ["C", 0.8321, 0.5007, 0.0118], ["C", 1.0, 0.8346, 0.0126], ["C", 0.0011, 0.3392, 0.0104], ["Si", 0.1673, 0.6664, 0.0515], ["Si", 0.3336, 0.0011, 0.0509], ["Si", 0.1668, 0.1677, 0.0507], ["Si", 0.3342, 0.5, 0.0514], ["Si", 0.4997, 0.8341, 0.0508], ["Si", 0.4995, 0.3329, 0.0511], ["Si", 0.6673, 0.6685, 0.0518], ["Si", 0.8339, 0.0007, 0.0519], ["Si", 0.667, 0.1666, 0.0515], ["Si", 0.8332, 0.4998, 0.0509], ["Si", 0.9997, 0.8338, 0.0512], ["Si", 0.0001, 0.3344, 0.0504], ["C", 0.1667, 0.5, 0.064], ["C", 0.3333, 0.8333, 0.064], ["C", 0.1667, 1.0, 0.064], ["C", 0.3333, 0.3333, 0.064], ["C", 0.5, 0.6667, 0.064], ["C", 0.5, 0.1667, 0.064], ["C", 0.6667, 0.5, 0.064], ["C", 0.8333, 0.8333, 0.064], ["C", 0.6667, 1.0, 0.064], ["C", 0.8333, 0.3333, 0.064], ["C", 0.0, 0.6667, 0.064], ["C", 0.0, 0.1667, 0.064], ["Si", 0.1667, 0.5, 0.1026], ["Si", 0.3333, 0.8333, 0.1026], ["Si", 0.1667, 1.0, 0.1026], ["Si", 0.3333, 0.3333, 0.1026], ["Si", 0.5, 0.6667, 0.1026], ["Si", 0.5, 0.1667, 0.1026], ["Si", 0.6667, 0.5, 0.1026], ["Si", 0.8333, 0.8333, 0.1026], ["Si", 0.6667, 1.0, 0.1026], ["Si", 0.8333, 0.3333, 0.1026], ["Si", 0.0, 0.6667, 0.1026], ["Si", 0.0, 0.1667, 0.1026], ["C", 0.1667, 0.6667, 0.1154], ["C", 0.3333, 0.0, 0.1154], ["C", 0.1667, 0.1667, 0.1154], ["C", 0.3333, 0.5, 0.1154], ["C", 0.5, 0.8333, 0.1154], ["C", 0.5, 0.3333, 0.1154], ["C", 0.6667, 0.6667, 0.1154], ["C", 0.8333, 0.0, 0.1154], ["C", 0.6667, 0.1667, 0.1154], ["C", 0.8333, 0.5, 0.1154], ["C", 0.0, 0.8333, 0.1154], ["C", 0.0, 0.3333, 0.1154], ["Si", 0.1667, 0.6667, 0.1539], ["Si", 0.3333, 0.0, 0.1539], ["Si", 0.1667, 0.1667, 0.1539], ["Si", 0.3333, 0.5, 0.1539], ["Si", 0.5, 0.8333, 0.1539], ["Si", 0.5, 0.3333, 0.1539], ["Si", 0.6667, 0.6667, 0.1539], ["Si", 0.8333, 0.0, 0.1539], ["Si", 0.6667, 0.1667, 0.1539], ["Si", 0.8333, 0.5, 0.1539], ["Si", 0.0, 0.8333, 0.1539], ["Si", 0.0, 0.3333, 0.1539], ["C", 1.0, 0.5, 0.1666], ["C", 0.1667, 0.8333, 0.1666], ["C", 0.0, 0.0, 0.1666], ["C", 0.1667, 0.3333, 0.1666], ["C", 0.3333, 0.6667, 0.1666], ["C", 0.3333, 0.1667, 0.1666], ["C", 0.5, 0.5, 0.1666], ["C", 0.6667, 0.8333, 0.1666], ["C", 0.5, 1.0, 0.1666], ["C", 0.6667, 0.3333, 0.1666], ["C", 0.8333, 0.6667, 0.1666], ["C", 0.8333, 0.1667, 0.1666], ["Si", 1.0, 0.5, 0.2052], ["Si", 0.1667, 0.8333, 0.2052], ["Si", 0.0, 0.0, 0.2052], ["Si", 0.1667, 0.3333, 0.2052], ["Si", 0.3333, 0.6667, 0.2052], ["Si", 0.3333, 0.1667, 0.2052], ["Si", 0.5, 0.5, 0.2052], ["Si", 0.6667, 0.8333, 0.2052], ["Si", 0.5, 1.0, 0.2052], ["Si", 0.6667, 0.3333, 0.2052], ["Si", 0.8333, 0.6667, 0.2052], ["Si", 0.8333, 0.1667, 0.2052], ["C", 0.1667, 0.6667, 0.218], ["C", 0.3333, 0.0, 0.218], ["C", 0.1667, 0.1667, 0.218], ["C", 0.3333, 0.5, 0.218], ["C", 0.5, 0.8333, 0.218], ["C", 0.5, 0.3333, 0.218], ["C", 0.6667, 0.6667, 0.218], ["C", 0.8333, 0.0, 0.218], ["C", 0.6667, 0.1667, 0.218], ["C", 0.8333, 0.5, 0.218], ["C", 0.0, 0.8333, 0.218], ["C", 0.0, 0.3333, 0.218], ["H", 0.1667, 0.6667, 0.2398], ["H", 0.3333, 0.0, 0.2398], ["H", 0.1667, 0.1667, 0.2398], ["H", 0.3333, 0.5, 0.2398], ["H", 0.5, 0.8333, 0.2398], ["H", 0.5, 0.3333, 0.2398], ["H", 0.6667, 0.6667, 0.2398], ["H", 0.8333, 0.0, 0.2398], ["H", 0.6667, 0.1667, 0.2398], ["H", 0.8333, 0.5, 0.2398], ["H", 0.0, 0.8333, 0.2398], ["H", 0.0, 0.3333, 0.2398], ["O", 0.0691, 0.3572, 0.7929], ["Sr", 0.9751, 0.6046, 0.6308], ["Sr", 0.1404, 0.3503, 0.8888], ["Sr", 0.7104, 0.1297, 0.8934], ["B", 0.6731, 0.4892, 0.6021], ["O", 0.5133, 0.0202, 0.5931], ["O", 0.1702, 0.5161, 0.6301], ["O", 0.6464, 0.3014, 0.967], ["Sr", 0.6949, 0.1458, 0.7564], ["O", 0.9511, 0.3676, 0.6551], ["O", 0.1731, 0.3685, 0.5925], ["B", 0.3962, 0.0367, 0.6607], ["O", 0.3885, 0.1938, 0.8204], ["O", 0.3098, 0.5057, 0.9257], ["Sr", 0.6501, 0.9309, 0.6827], ["B", 0.1677, 0.4993, 0.6008], ["B", 0.3907, 0.879, 0.8748], ["O", 0.7314, 0.9511, 0.7464], ["O", 0.8217, 0.1376, 0.9671], ["Sr", 0.1217, 0.9934, 0.9326], ["O", 0.7814, 0.7954, 0.6783], ["O", 0.6877, 0.8708, 0.9674], ["O", 0.0593, 0.7244, 0.9273], ["O", 0.3245, 0.1669, 0.9652], ["O", 0.9969, 0.5746, 0.8897], ["B", 0.7433, 0.0541, 0.8318], ["O", 0.7639, 0.0795, 0.8043], ["O", 0.3313, 0.6391, 0.9661], ["O", 0.343, 0.53, 0.8561], ["O", 0.9479, 0.714, 0.6892], ["O", 0.5918, 0.7039, 0.7325], ["Sr", 0.1456, 0.0035, 0.6225], ["O", 0.7297, 0.9924, 0.6319], ["B", 0.4702, 0.6119, 0.8648], ["O", 0.5232, 0.0372, 0.6588], ["O", 0.6712, 0.4842, 0.6306], ["O", 0.2355, 0.1915, 0.8994], ["O", 0.3895, 0.1302, 0.7139], ["Sr", 0.5498, 0.7477, 0.925], ["Sr", 0.0781, 0.3354, 0.7072], ["B", 0.5755, 0.1691, 0.952], ["O", 0.5655, 0.1781, 0.9252], ["Sr", 0.3752, 0.3725, 0.6293], ["B", 0.9842, 0.0787, 0.8382], ["B", 0.2761, 0.5044, 0.952], ["O", 0.9488, 0.807, 0.6451], ["Sr", 0.0894, 0.9294, 0.7187], ["O", 0.1145, 0.1561, 0.7335], ["O", 0.9795, 0.0014, 0.9672], ["Sr", 0.7197, 0.7461, 0.627], ["O", 0.5904, 0.2368, 0.7915], ["O", 0.8433, 0.0381, 0.8481], ["Sr", 0.7153, 0.5952, 0.711], ["Sr", 0.8504, 0.345, 0.8171], ["O", 0.6727, 0.8684, 0.5902], ["O", 0.0983, 0.209, 0.8454], ["O", 0.4641, 0.7862, 0.7921], ["B", 0.4034, 0.009, 0.7232], ["O", 0.3321, 0.1888, 0.5939], ["O", 0.4641, 0.8724, 0.894], ["O", 0.8475, 0.8092, 0.7437], ["Sr", 0.3803, 0.8283, 0.6231], ["B", 0.0727, 0.6888, 0.9533], ["Sr", 0.4525, 0.999, 0.8134], ["B", 0.0218, 0.7056, 0.8995], ["Sr", 0.2851, 0.3812, 0.8142], ["O", 0.4049, 0.1765, 0.6657], ["O", 0.158, 0.3294, 0.6589], ["O", 0.2987, 0.5901, 0.6971], ["O", 0.6723, 0.3618, 0.5903], ["O", 0.5169, 0.0362, 0.9662], ["O", 0.8069, 0.6562, 0.9674], ["Sr", 0.3829, 0.7316, 0.7426], ["B", 0.5592, 0.7605, 0.8022], ["O", 0.0314, 0.4951, 0.5908], ["O", 0.3023, 0.6313, 0.5905], ["O", 0.0225, 0.8169, 0.8863], ["O", 0.1658, 0.8216, 0.5943], ["O", 0.815, 0.1364, 0.5913], ["Sr", 0.3542, 0.3437, 0.7409], ["B", 0.7811, 0.0072, 0.9531], ["O", 0.5407, 0.5237, 0.968], ["O", 0.7772, 0.0002, 0.9258], ["O", 0.2912, 0.9082, 0.7382], ["O", 0.5268, 0.0047, 0.7188], ["B", 0.7238, 0.8205, 0.7413], ["O", 0.3169, 0.8914, 0.8559], ["Sr", 0.6997, 0.222, 0.6278], ["O", 0.4546, 0.3605, 0.7835], ["B", 0.897, 0.7755, 0.6711], ["O", 0.0015, 0.9767, 0.8247], ["O", 0.5943, 0.6865, 0.8747], ["O", 0.6435, 0.7269, 0.8134], ["B", 0.4347, 0.2314, 0.6921], ["O", 0.2666, 0.9218, 0.6556], ["B", 0.3754, 0.6225, 0.676], ["Sr", 0.2173, 0.0616, 0.8595], ["Sr", 0.4456, 0.3346, 0.9276], ["O", 0.0164, 0.5535, 0.9651], ["O", 0.5423, 0.5071, 0.5918], ["B", 0.7451, 0.0017, 0.6047], ["O", 0.8087, 0.629, 0.5919], ["O", 0.9691, 0.9815, 0.592], ["O", 0.4675, 0.6752, 0.6568], ["O", 0.1562, 0.8156, 0.968], ["B", 0.6773, 0.593, 0.9532], ["B", 0.086, 0.3934, 0.6482], ["B", 0.0749, 0.3848, 0.7653], ["O", 0.4888, 0.3715, 0.698], ["B", 0.9192, 0.4889, 0.8674], ["O", 0.9072, 0.3538, 0.8669], ["B", 0.4804, 0.2673, 0.7985], ["Sr", 0.8263, 0.7474, 0.8503], ["O", 0.1931, 0.3747, 0.966], ["Sr", 0.9507, 0.0499, 0.7739], ["O", 0.6371, 0.0628, 0.8454], ["O", 0.2077, 0.4679, 0.752], ["O", 0.9461, 0.3193, 0.7504], ["O", 0.8645, 0.5369, 0.8474], ["O", 0.6628, 0.5916, 0.9266]]}, "structure_after_r2scan": {"lattice_angstrom": [[9.228, 5.328, 0.0], [-9.228, 5.328, 0.0], [0.0, 0.0, 49.082]], "sites_fractional": [["Si", 0.0028, 0.4974, 0.5571], ["Si", 0.1659, 0.8296, 0.5608], ["Si", 0.993, 0.9947, 0.5597], ["Si", 0.1659, 0.3329, 0.5586], ["Si", 0.3285, 0.6602, 0.5575], ["Si", 0.3315, 0.1687, 0.5608], ["Si", 0.5058, 0.5001, 0.5579], ["Si", 0.6666, 0.8379, 0.5566], ["Si", 0.4985, 0.0033, 0.5604], ["Si", 0.6666, 0.3347, 0.5569], ["Si", 0.8325, 0.6629, 0.5583], ["Si", 0.8304, 0.1609, 0.5574], ["C", 0.1663, 0.6658, 0.5451], ["C", 0.3311, 0.0003, 0.5474], ["C", 0.1633, 0.1648, 0.5471], ["C", 0.336, 0.4975, 0.5457], ["C", 0.4955, 0.8321, 0.5465], ["C", 0.4988, 0.3318, 0.5453], ["C", 0.6684, 0.6696, 0.5457], ["C", 0.8323, 0.9991, 0.5441], ["C", 0.6661, 0.1668, 0.546], ["C", 0.8359, 0.4992, 0.5452], ["C", 0.9995, 0.8303, 0.5468], ["C", 0.998, 0.3288, 0.5454], ["Si", 0.1666, 0.6673, 0.507], ["Si", 0.3326, 0.0, 0.5082], ["Si", 0.166, 0.1662, 0.5079], ["Si", 0.3342, 0.4991, 0.5071], ["Si", 0.4983, 0.8331, 0.5074], ["Si", 0.4988, 0.3323, 0.5071], ["Si", 0.6672, 0.6675, 0.507], ["Si", 0.8337, 0.0, 0.5065], ["Si", 0.6661, 0.1665, 0.5072], ["Si", 0.8345, 0.5002, 0.5068], ["Si", 0.0002, 0.8326, 0.5078], ["Si", 0.9993, 0.3318, 0.5069], ["C", 0.1667, 0.5, 0.4943], ["C", 0.3333, 0.8333, 0.4943], ["C", 0.1667, 1.0, 0.4943], ["C", 0.3333, 0.3333, 0.4943], ["C", 0.5, 0.6667, 0.4943], ["C", 0.5, 0.1667, 0.4943], ["C", 0.6667, 0.5, 0.4943], ["C", 0.8333, 0.8333, 0.4943], ["C", 0.6667, 1.0, 0.4943], ["C", 0.8333, 0.3333, 0.4943], ["C", 0.0, 0.6667, 0.4943], ["C", 0.0, 0.1667, 0.4943], ["Si", 0.1667, 0.5, 0.4557], ["Si", 0.3333, 0.8333, 0.4557], ["Si", 0.1667, 1.0, 0.4557], ["Si", 0.3333, 0.3333, 0.4557], ["Si", 0.5, 0.6667, 0.4557], ["Si", 0.5, 0.1667, 0.4557], ["Si", 0.6667, 0.5, 0.4557], ["Si", 0.8333, 0.8333, 0.4557], ["Si", 0.6667, 1.0, 0.4557], ["Si", 0.8333, 0.3333, 0.4557], ["Si", 0.0, 0.6667, 0.4557], ["Si", 0.0, 0.1667, 0.4557], ["C", 0.1667, 0.6667, 0.4429], ["C", 0.3333, 0.0, 0.4429], ["C", 0.1667, 0.1667, 0.4429], ["C", 0.3333, 0.5, 0.4429], ["C", 0.5, 0.8333, 0.4429], ["C", 0.5, 0.3333, 0.4429], ["C", 0.6667, 0.6667, 0.4429], ["C", 0.8333, 0.0, 0.4429], ["C", 0.6667, 0.1667, 0.4429], ["C", 0.8333, 0.5, 0.4429], ["C", 0.0, 0.8333, 0.4429], ["C", 0.0, 0.3333, 0.4429], ["Si", 0.1667, 0.6667, 0.4044], ["Si", 0.3333, 0.0, 0.4044], ["Si", 0.1667, 0.1667, 0.4044], ["Si", 0.3333, 0.5, 0.4044], ["Si", 0.5, 0.8333, 0.4044], ["Si", 0.5, 0.3333, 0.4044], ["Si", 0.6667, 0.6667, 0.4044], ["Si", 0.8333, 0.0, 0.4044], ["Si", 0.6667, 0.1667, 0.4044], ["Si", 0.8333, 0.5, 0.4044], ["Si", 0.0, 0.8333, 0.4044], ["Si", 0.0, 0.3333, 0.4044], ["C", 1.0, 0.5, 0.3917], ["C", 0.1667, 0.8333, 0.3917], ["C", 0.0, 0.0, 0.3917], ["C", 0.1667, 0.3333, 0.3917], ["C", 0.3333, 0.6667, 0.3917], ["C", 0.3333, 0.1667, 0.3917], ["C", 0.5, 0.5, 0.3917], ["C", 0.6667, 0.8333, 0.3917], ["C", 0.5, 1.0, 0.3917], ["C", 0.6667, 0.3333, 0.3917], ["C", 0.8333, 0.6667, 0.3917], ["C", 0.8333, 0.1667, 0.3917], ["Si", 1.0, 0.5, 0.3531], ["Si", 0.1667, 0.8333, 0.3531], ["Si", 0.0, 0.0, 0.3531], ["Si", 0.1667, 0.3333, 0.3531], ["Si", 0.3333, 0.6667, 0.3531], ["Si", 0.3333, 0.1667, 0.3531], ["Si", 0.5, 0.5, 0.3531], ["Si", 0.6667, 0.8333, 0.3531], ["Si", 0.5, 1.0, 0.3531], ["Si", 0.6667, 0.3333, 0.3531], ["Si", 0.8333, 0.6667, 0.3531], ["Si", 0.8333, 0.1667, 0.3531], ["C", 0.1667, 0.6667, 0.3403], ["C", 0.3333, 0.0, 0.3403], ["C", 0.1667, 0.1667, 0.3403], ["C", 0.3333, 0.5, 0.3403], ["C", 0.5, 0.8333, 0.3403], ["C", 0.5, 0.3333, 0.3403], ["C", 0.6667, 0.6667, 0.3403], ["C", 0.8333, 0.0, 0.3403], ["C", 0.6667, 0.1667, 0.3403], ["C", 0.8333, 0.5, 0.3403], ["C", 0.0, 0.8333, 0.3403], ["C", 0.0, 0.3333, 0.3403], ["H", 0.1667, 0.6667, 0.3185], ["H", 0.3333, 0.0, 0.3185], ["H", 0.1667, 0.1667, 0.3185], ["H", 0.3333, 0.5, 0.3185], ["H", 0.5, 0.8333, 0.3185], ["H", 0.5, 0.3333, 0.3185], ["H", 0.6667, 0.6667, 0.3185], ["H", 0.8333, 0.0, 0.3185], ["H", 0.6667, 0.1667, 0.3185], ["H", 0.8333, 0.5, 0.3185], ["H", 0.0, 0.8333, 0.3185], ["H", 0.0, 0.3333, 0.3185], ["Si", 0.0012, 0.5071, 0.9989], ["Si", 0.1662, 0.8309, 0.0014], ["Si", 0.9981, 0.0011, 0.9991], ["Si", 0.1701, 0.3376, 0.9995], ["Si", 0.3338, 0.6622, 0.9999], ["Si", 0.3297, 0.167, 0.998], ["Si", 0.5078, 0.5037, 0.0012], ["Si", 0.6717, 0.8422, 0.0007], ["Si", 0.5012, 0.0056, 0.9994], ["Si", 0.6629, 0.3267, 0.9999], ["Si", 0.8297, 0.667, 0.0005], ["Si", 0.8326, 0.1627, 0.0], ["C", 0.1692, 0.6656, 0.0131], ["C", 0.3324, 0.0008, 0.012], ["C", 0.1658, 0.1691, 0.012], ["C", 0.3378, 0.5003, 0.013], ["C", 0.4985, 0.8346, 0.0111], ["C", 0.4997, 0.3326, 0.0124], ["C", 0.6684, 0.673, 0.0135], ["C", 0.8354, 0.0021, 0.0142], ["C", 0.6684, 0.166, 0.0134], ["C", 0.831, 0.4985, 0.0117], ["C", 0.9993, 0.8324, 0.0125], ["C", 1.0, 0.3367, 0.0104], ["Si", 0.1672, 0.6661, 0.0514], ["Si", 0.3331, 0.0004, 0.0509], ["Si", 0.1666, 0.1672, 0.0507], ["Si", 0.3343, 0.4997, 0.0514], ["Si", 0.4993, 0.8335, 0.0508], ["Si", 0.4993, 0.3326, 0.051], ["Si", 0.6672, 0.6683, 0.0516], ["Si", 0.8338, 0.0003, 0.0517], ["Si", 0.6669, 0.1663, 0.0514], ["Si", 0.8328, 0.4992, 0.0509], ["Si", 0.9995, 0.8333, 0.0511], ["Si", 0.9996, 0.3337, 0.0505], ["C", 0.1667, 0.5, 0.064], ["C", 0.3333, 0.8333, 0.064], ["C", 0.1667, 1.0, 0.064], ["C", 0.3333, 0.3333, 0.064], ["C", 0.5, 0.6667, 0.064], ["C", 0.5, 0.1667, 0.064], ["C", 0.6667, 0.5, 0.064], ["C", 0.8333, 0.8333, 0.064], ["C", 0.6667, 1.0, 0.064], ["C", 0.8333, 0.3333, 0.064], ["C", 0.0, 0.6667, 0.064], ["C", 0.0, 0.1667, 0.064], ["Si", 0.1667, 0.5, 0.1026], ["Si", 0.3333, 0.8333, 0.1026], ["Si", 0.1667, 1.0, 0.1026], ["Si", 0.3333, 0.3333, 0.1026], ["Si", 0.5, 0.6667, 0.1026], ["Si", 0.5, 0.1667, 0.1026], ["Si", 0.6667, 0.5, 0.1026], ["Si", 0.8333, 0.8333, 0.1026], ["Si", 0.6667, 1.0, 0.1026], ["Si", 0.8333, 0.3333, 0.1026], ["Si", 0.0, 0.6667, 0.1026], ["Si", 0.0, 0.1667, 0.1026], ["C", 0.1667, 0.6667, 0.1154], ["C", 0.3333, 0.0, 0.1154], ["C", 0.1667, 0.1667, 0.1154], ["C", 0.3333, 0.5, 0.1154], ["C", 0.5, 0.8333, 0.1154], ["C", 0.5, 0.3333, 0.1154], ["C", 0.6667, 0.6667, 0.1154], ["C", 0.8333, 0.0, 0.1154], ["C", 0.6667, 0.1667, 0.1154], ["C", 0.8333, 0.5, 0.1154], ["C", 0.0, 0.8333, 0.1154], ["C", 0.0, 0.3333, 0.1154], ["Si", 0.1667, 0.6667, 0.1539], ["Si", 0.3333, 0.0, 0.1539], ["Si", 0.1667, 0.1667, 0.1539], ["Si", 0.3333, 0.5, 0.1539], ["Si", 0.5, 0.8333, 0.1539], ["Si", 0.5, 0.3333, 0.1539], ["Si", 0.6667, 0.6667, 0.1539], ["Si", 0.8333, 0.0, 0.1539], ["Si", 0.6667, 0.1667, 0.1539], ["Si", 0.8333, 0.5, 0.1539], ["Si", 0.0, 0.8333, 0.1539], ["Si", 0.0, 0.3333, 0.1539], ["C", 1.0, 0.5, 0.1666], ["C", 0.1667, 0.8333, 0.1666], ["C", 0.0, 0.0, 0.1666], ["C", 0.1667, 0.3333, 0.1666], ["C", 0.3333, 0.6667, 0.1666], ["C", 0.3333, 0.1667, 0.1666], ["C", 0.5, 0.5, 0.1666], ["C", 0.6667, 0.8333, 0.1666], ["C", 0.5, 1.0, 0.1666], ["C", 0.6667, 0.3333, 0.1666], ["C", 0.8333, 0.6667, 0.1666], ["C", 0.8333, 0.1667, 0.1666], ["Si", 1.0, 0.5, 0.2052], ["Si", 0.1667, 0.8333, 0.2052], ["Si", 0.0, 0.0, 0.2052], ["Si", 0.1667, 0.3333, 0.2052], ["Si", 0.3333, 0.6667, 0.2052], ["Si", 0.3333, 0.1667, 0.2052], ["Si", 0.5, 0.5, 0.2052], ["Si", 0.6667, 0.8333, 0.2052], ["Si", 0.5, 1.0, 0.2052], ["Si", 0.6667, 0.3333, 0.2052], ["Si", 0.8333, 0.6667, 0.2052], ["Si", 0.8333, 0.1667, 0.2052], ["C", 0.1667, 0.6667, 0.218], ["C", 0.3333, 0.0, 0.218], ["C", 0.1667, 0.1667, 0.218], ["C", 0.3333, 0.5, 0.218], ["C", 0.5, 0.8333, 0.218], ["C", 0.5, 0.3333, 0.218], ["C", 0.6667, 0.6667, 0.218], ["C", 0.8333, 0.0, 0.218], ["C", 0.6667, 0.1667, 0.218], ["C", 0.8333, 0.5, 0.218], ["C", 0.0, 0.8333, 0.218], ["C", 0.0, 0.3333, 0.218], ["H", 0.1667, 0.6667, 0.2398], ["H", 0.3333, 0.0, 0.2398], ["H", 0.1667, 0.1667, 0.2398], ["H", 0.3333, 0.5, 0.2398], ["H", 0.5, 0.8333, 0.2398], ["H", 0.5, 0.3333, 0.2398], ["H", 0.6667, 0.6667, 0.2398], ["H", 0.8333, 0.0, 0.2398], ["H", 0.6667, 0.1667, 0.2398], ["H", 0.8333, 0.5, 0.2398], ["H", 0.0, 0.8333, 0.2398], ["H", 0.0, 0.3333, 0.2398], ["O", 0.0598, 0.3274, 0.7918], ["Sr", 0.9622, 0.5912, 0.6297], ["Sr", 0.1176, 0.3214, 0.8922], ["Sr", 0.6894, 0.1144, 0.892], ["B", 0.6698, 0.4866, 0.6019], ["O", 0.5096, 0.0148, 0.5933], ["O", 0.1627, 0.5075, 0.6303], ["O", 0.6433, 0.2978, 0.9666], ["Sr", 0.6783, 0.1415, 0.7545], ["O", 0.9445, 0.3618, 0.6559], ["O", 0.1704, 0.3654, 0.5922], ["B", 0.4001, 0.038, 0.6632], ["O", 0.3658, 0.1665, 0.8202], ["O", 0.3023, 0.4975, 0.9256], ["Sr", 0.6509, 0.9296, 0.6839], ["B", 0.1633, 0.495, 0.6006], ["B", 0.3734, 0.8565, 0.8731], ["O", 0.7687, 0.9998, 0.7333], ["O", 0.8206, 0.1358, 0.9668], ["Sr", 0.1281, 0.9824, 0.9342], ["O", 0.7819, 0.7935, 0.6783], ["O", 0.6849, 0.8695, 0.967], ["O", 0.0653, 0.7125, 0.9266], ["O", 0.325, 0.1635, 0.9653], ["O", 0.9684, 0.5473, 0.891], ["B", 0.7205, 0.0312, 0.8294], ["O", 0.7425, 0.0544, 0.8017], ["O", 0.3282, 0.6343, 0.9658], ["O", 0.3147, 0.5034, 0.8587], ["O", 0.9387, 0.7037, 0.6908], ["O", 0.5955, 0.7472, 0.7269], ["Sr", 0.1409, 0.9942, 0.6219], ["O", 0.7313, 0.9903, 0.6319], ["B", 0.4428, 0.5866, 0.867], ["O", 0.5214, 0.0288, 0.6596], ["O", 0.6689, 0.4822, 0.6304], ["O", 0.2287, 0.1762, 0.8996], ["O", 0.3718, 0.1189, 0.7168], ["Sr", 0.5384, 0.7394, 0.9261], ["Sr", 0.0463, 0.3159, 0.7064], ["B", 0.5709, 0.1649, 0.952], ["O", 0.5577, 0.1716, 0.925], ["Sr", 0.3625, 0.3714, 0.6267], ["B", 0.9584, 0.0469, 0.8389], ["B", 0.2709, 0.4985, 0.9521], ["O", 0.9472, 0.7958, 0.6459], ["Sr", 0.0814, 0.9324, 0.7168], ["O", 0.103, 0.1554, 0.7327], ["O", 0.9846, 0.9974, 0.9669], ["Sr", 0.7181, 0.7432, 0.627], ["O", 0.5687, 0.2175, 0.7911], ["O", 0.8146, 0.0098, 0.8462], ["Sr", 0.7095, 0.6036, 0.7133], ["Sr", 0.8309, 0.3217, 0.817], ["O", 0.6727, 0.8658, 0.5903], ["O", 0.071, 0.1766, 0.847], ["O", 0.4529, 0.7672, 0.7889], ["B", 0.3789, 0.9953, 0.7262], ["O", 0.328, 0.1844, 0.5938], ["O", 0.4489, 0.8569, 0.8926], ["O", 0.8362, 0.8226, 0.7438], ["Sr", 0.3724, 0.8249, 0.6234], ["B", 0.0729, 0.6797, 0.9533], ["Sr", 0.4275, 0.9734, 0.8109], ["B", 0.0078, 0.6844, 0.9], ["Sr", 0.2662, 0.3514, 0.8176], ["O", 0.4234, 0.1817, 0.6697], ["O", 0.1471, 0.3177, 0.6587], ["O", 0.2931, 0.5604, 0.6977], ["O", 0.6712, 0.3597, 0.5903], ["O", 0.5149, 0.0322, 0.966], ["O", 0.806, 0.6534, 0.9671], ["Sr", 0.3567, 0.7177, 0.7402], ["B", 0.5272, 0.7232, 0.8019], ["O", 0.0285, 0.4916, 0.5905], ["O", 0.2992, 0.6282, 0.591], ["O", 0.0073, 0.7935, 0.8863], ["O", 0.1642, 0.8182, 0.5941], ["O", 0.8138, 0.1342, 0.5913], ["Sr", 0.335, 0.3416, 0.7414], ["B", 0.7691, 0.0054, 0.9527], ["O", 0.5396, 0.5229, 0.9676], ["O", 0.7627, 0.9982, 0.9254], ["O", 0.2649, 0.8961, 0.7411], ["O", 0.4979, 0.9841, 0.7211], ["B", 0.7323, 0.8554, 0.7352], ["O", 0.2978, 0.8629, 0.8538], ["Sr", 0.6899, 0.2117, 0.627], ["O", 0.4284, 0.3376, 0.7842], ["B", 0.8929, 0.7657, 0.6716], ["O", 0.9775, 0.943, 0.8267], ["O", 0.5684, 0.6633, 0.876], ["O", 0.5907, 0.6731, 0.8157], ["B", 0.4398, 0.2273, 0.6963], ["O", 0.266, 0.9304, 0.6581], ["B", 0.3727, 0.6042, 0.6768], ["Sr", 0.1943, 0.0328, 0.8606], ["Sr", 0.4412, 0.3309, 0.9281], ["O", 0.0145, 0.5454, 0.9651], ["O", 0.5402, 0.5045, 0.5915], ["B", 0.7463, 0.9993, 0.6046], ["O", 0.8062, 0.6271, 0.5918], ["O", 0.9682, 0.9796, 0.5919], ["O", 0.4629, 0.6657, 0.6577], ["O", 0.1537, 0.808, 0.9678], ["B", 0.6767, 0.5916, 0.9529], ["B", 0.078, 0.3851, 0.6483], ["B", 0.0592, 0.3762, 0.7656], ["O", 0.502, 0.3657, 0.7042], ["B", 0.8993, 0.4654, 0.8678], ["O", 0.8903, 0.332, 0.8667], ["B", 0.4572, 0.2443, 0.7984], ["Sr", 0.8011, 0.7161, 0.8522], ["O", 0.1898, 0.3692, 0.966], ["Sr", 0.9445, 0.053, 0.7724], ["O", 0.6179, 0.0493, 0.8425], ["O", 0.1863, 0.4628, 0.7515], ["O", 0.9262, 0.326, 0.7528], ["O", 0.8463, 0.513, 0.8474], ["O", 0.6618, 0.5909, 0.9262]]}, "definitions": "The barrier for holes is the channel's valence edge less the insulator's, and that for electrons is the insulator's conduction edge less the channel's. By our own rule, the glass's valence edge passes over one filled level for every 20 anions, which in oxides usually puts it 0.2 to 0.7 eV under the highest, and with nitrogen can put it further. Its conduction edge passes over up to as many empty levels that are spread over fewer than ten atoms.", "run_times": ["r²SCAN and HSE06 on the channel's crystal (8 atoms): 8 s on 16 vCPUs (Intel Xeon).", "melt, quench and vibrations of the glass with PET-MAD, 6 runs (117 atoms): 2,378 to 2,568 s each on 4 vCPUs (AMD EPYC).", "r²SCAN relaxation of the glass in the DFT code, 6 runs (117 atoms): 240 to 799 s each on 16 vCPUs (AMD EPYC, Intel Xeon).", "levels of the glass in the DFT code, once with HSE06 and twice with dielectric-dependent PBE0, 6 runs (117 atoms): 255 to 711 s each on 16 vCPUs (AMD EPYC, Intel Xeon).", "melt and quench of the insulator on the channel with PET-MAD, 10 runs (288 atoms): 840 to 2,467 s each on 16 vCPUs (AMD EPYC, Intel Xeon).", "r²SCAN relaxation of the stack in the DFT code, 10 runs (384 atoms): 297 to 663 s each on 16 vCPUs (AMD EPYC, Intel Xeon)."]}